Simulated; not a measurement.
{"formula": "HfSnS3", "space_group": "Pnma", "property": "point defect", "of": {"defect": "interstitial Hf"}, "method": {"name": "r²SCAN+rVV10 supercell at one k-point, searched from several starting structures in PBEsol, corrected for its size, and set against HSE06's band edges", "program": "VASP 6.6.1, with our DFT code for the band edges and the permittivity, and pydefect 0.10.1 for the correction"}, "notes": ["Charges from +4 to −2 were calculated, in a supercell of 60 atoms whose images lie 9.9 Å apart. There, at one mean-value k-point, away from Γ, VASP relaxed 18 defect structures with PBEsol, and then, with r²SCAN+rVV10, the best at each charge that the defect held. A relaxation stops, often at its first step in the second functional, once it is predicted to gain under 4 meV more in the first or 8 meV in the second, and that gain is counted. One that runs out of steps may have up to 50 meV left. The size correction (after Kumagai and Oba) uses a static permittivity of 15 to 28 by axis.", "The remaining notes are on the crystal's structure and ground state.", "The gap in r²SCAN+rVV10 is typically 20 to 30% too narrow, by our tests."], "caution": "Some of these results are doubtful; see the notes after them.", "values": {"host_band_gap_eV": 1.67, "stable_charges": [4, 3, 2, 1, 0], "further_charges_may_be_stable": true, "transition_levels": [{"charges": "+4/+3", "above_valence_band_eV": 0.82, "below_conduction_band_eV": 0.84}, {"charges": "+3/+2", "above_valence_band_eV": 1.08, "below_conduction_band_eV": 0.59}, {"charges": "+2/+1", "above_valence_band_eV": 1.37, "below_conduction_band_eV": 0.3}, {"charges": "+1/0", "above_valence_band_eV": null, "below_conduction_band_eV": null}], "formation_energy_with_fermi_level_at_valence_band_top_eV": {"+4": -1.25, "+3": -0.42, "+2": 0.65, "+1": 2.03, "0": null}, "formation_energy_with_fermi_level_in_mid_gap_eV": 2.08, "growth_for_these_energies": {"favours_the_defect": "most", "chemical_potentials_from_elements_at_0_K_eV": {"Hf": -3.21}, "in_equilibrium_with": ["elemental Sn", "solid HfS₂ from the Materials Project"]}, "opposite_growth": {"chemical_potentials_from_elements_at_0_K_eV": {"Hf": -4.5}, "in_equilibrium_with": ["solid HfS₂ from the Materials Project", "solid SnS₂ from the Materials Project"], "adds_to_formation_energy_eV": 1.28}, "unpaired_electrons": {"+4": 0, "+3": 1, "+2": null, "+1": 1}, "capture_of_a_carrier": {"charge_before": 4, "captures": "electron", "zero_phonon_line_eV": 0.85, "relaxation_energy_eV": 0.28, "mean_phonon_energy_meV": 22, "huang_rhys_factor": 12.6, "classical_barrier_to_nonradiative_capture_eV": 0.29, "emission_peak_if_radiative_eV": 0.57, "emission_width_at_300_K_eV": 0.29}}, "structure": {"cell": {"a": 9.232, "b": 3.694, "c": 13.888}, "sites": [["Hf", "4c", 0.1604, 0.25, 0.0498], ["Sn", "4c", 0.0439, 0.25, 0.6712], ["S", "4c", 0.0142, 0.25, 0.8933], ["S", "4c", 0.1723, 0.25, 0.4942], ["S", "4c", 0.2691, 0.25, 0.2158]], "relaxed_in": "r²SCAN+rVV10", "starting_structure": "a measured one from the Crystallography Open Database"}, "ground_state": {"method": "r²SCAN+rVV10", "program": "our DFT code", "energy_above_hull_meV_per_atom": 0, "magnetic_order": "none"}, "notes_on_the_results": {"notes": ["Aligned by the mean electrostatic potential, HSE06's valence-band top lies 0.20 eV below r²SCAN+rVV10's, and its conduction-band bottom 0.21 eV above r²SCAN+rVV10's, whose gap is 1.26 eV with the supercell's settings. These values leave out spin–orbit coupling, which hardly changes the ground state's gap. Unless it is said below, a deep level stays put while those edges move, so its depth changes by that edge's shift.", "The level (+1/0) isn't given: a further electron may well be held like the one before it, but this method can't show how deeply. It isn't known whether the defect can turn negative.", "At a charge of +4, it has 5 S at 2.43 to 2.56 Å. At a charge of +3, with one unpaired electron and 73% of the atoms' spin on two Hf, it has 5 S at 2.47 to 2.58 Å and 1 Sn at 2.99 Å. At a charge of +2, it has 5 S at 2.49 to 2.61 Å, 1 Sn at 2.95 Å and 1 Hf at 2.96 Å. At a charge of +1, with one unpaired electron and 39% of the atoms' spin on one Hf, it has 5 S at 2.51 to 2.61 Å, 1 Sn at 2.87 Å and 1 Hf at 2.98 Å.", "From its element at 0 K, whatever else that would form, it costs 3.21 eV less.", "At a charge of +4 the defect can capture an electron from the conduction-band bottom, which frees 0.85 eV. The atoms then move, by 3.2 amu^½ Å in mass-weighted distance, and give 0.28 eV to phonons, so the emission peaks at 0.57 eV. Of that relaxation, 0.07 eV is the correction for the cell's size, mostly for the ions' polarisation beyond it. The motion and its forces are only those within the cell. By the forces that set off that motion, the phonons' mean energy is 22 meV, and so the Huang–Rhys factor is 13. That makes the band 0.18 eV wide at half its height in the cold, and 0.29 eV at 300 K. The two states' parabolas cross 0.29 eV up, which is the classical barrier to capture without light. Any error in HSE06's gap passes into these energies. Stiff modes rule the phonons' mean energy, so the Huang–Rhys factor is a lower bound. In our tests in GaN, this method's emission peaks were 0.15 to 0.9 eV too low.", "Where Hf has a partly filled d or f shell, its levels are less sure, since r²SCAN misplaces such a shell. The spin isn't settled, since with two unpaired electrons the charge of +2 lies only about 0.11 eV higher than with none.", "These further numbers aren't settled. By r²SCAN+rVV10's own states, at +4, +3, +2, +1, 0, −1 and −2, (+1/0) lies 0.31 eV inside the conduction band. A carrier in a wide orbital is counted from its band edge there, and moves with it from r²SCAN to HSE06. The energy of so spread an electron depends on the cell. At its one k-point, the perfect crystal's lowest empty level lies 0.38 eV above the conduction-band bottom.", "These numbers aren't settled, and are only for information. With the Fermi level at the valence-band top, the formation energy came out at 3.67 eV or less at a charge of 0. A bound isn't a run's energy, but that of the next charge with a weakly bound carrier added.", "With the Fermi level less than 0.31 eV above the valence-band top its energy is below zero, so it would form until it had pushed the Fermi level back.", "The size correction reaches 1.6 eV, so the energy at a charge of +4 is less sure. Each charge's spin was chosen at a k-point that splits degenerate levels, and in PBEsol unless another came close there, so a higher one may be the true one. Only its likeliest places were calculated, so a lower one may have been missed. Only the nearest neighbours are listed, so longer bonds may be left out."], "on_the_method": {"known_error": "This sort of defect wasn't checked systematically, but donors' levels deeper than 0.1 eV were 0.4 eV from measured ones on average, and anion vacancies' 0.6 eV; formation energies were 0.5 eV off for Schottky and Frenkel pairs, nearly all in halides, and a like calculation of neutral oxygen vacancies was 0.8 eV off."}}, "run_times": {"this_property": ["Our DFT code, r²SCAN single point, 2 runs (20 atoms): 7 s (20 k-points) and 30 s (84 k-points) on 4 vCPUs (AMD EPYC).", "Our DFT code, r²SCAN single point with band energies, 2 runs (20 atoms, 20 k-points): 11 s (bands at 20 k-points) and 14 s (bands at 92 k-points) on 16 vCPUs (AMD EPYC).", "Our DFT code, HSE06 single point with band energies (20 atoms, 32 k-points, bands at 4 k-points): 3.8 min on 32 vCPUs (AMD EPYC).", "Our DFT code, r²SCAN single point with band energies (20 atoms, 48 k-points, bands at 4 k-points): 32 s on 4 vCPUs (AMD EPYC).", "Our DFT code, r²SCAN DFPT Γ-point phonons, permittivity and Born charges with their ground state (20 atoms, 60 k-points, further k-points of its own for the field's response): 3.5 min on 16 vCPUs (AMD EPYC).", "pydefect, finite-size charge corrections, 24 runs: 2 to 4 s each on 4 vCPUs, summing to 53 s.", "Its runs, timed or not, include those on the perfect crystal, and any on an element, but not those behind its hull of competing phases."]}}